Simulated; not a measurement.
{"formula": "BiSbTe3", "space_group": "P2/m", "property": "barrier to an ion's migration", "of": {"ion": "Bi", "charge": 3, "mechanism": "vacancy", "path": "the easiest"}, "method": {"name": "r²SCAN+rVV10 in a supercell, on paths from nudged elastic bands in the learned potential PET-MAD", "program": "The DFT code, with UPET 0.3.1 and ASE 3.30 for the paths"}, "notes": ["The barrier is the least energy, above the lowest form of one isolated vacancy, at which the hops that were found join into an endless path. The energy to make the vacancy, its binding to other defects, and zero-point motion are left out.", "The supercell has 60 atoms and repeats every 11.6 Å, with the crystal's lattice held. The vacancy is made by removing Bi³⁺, against a uniform background charge, so no polaron goes with it. A real vacancy may take a lower charge than that.", "The potential's own figures and the size corrections come from structures that the learned potential PET-MAD relaxed and DFT didn't. The potential was trained on r²SCAN, and has no notion of charge.", "Each energy has its own size correction, for the strain between the defect and its periodic copies, which the potential finds in a cell of 240 atoms. By a sum over point charges, the charge's interaction with its copies makes the barrier too high by about 1.3 eV divided by the static permittivity, which wasn't calculated.", "The search follows a limited number of forms and hops, and can miss a lower path.", "Fixed settings of the search for hops, unless a run says otherwise: BFGS relaxes the defect's forms to 0.015 eV/Å or for 150 steps, whichever comes first. Each hop is first relaxed halfway along, in up to 5 of the roomiest ways past the atoms in between. Only hops that may bear on a barrier, and a few more, get a band, by one of those ways. Another way gets one only if its middle lies below that band's top, so a lower way can be missed. A band starts with 5 to 9 images between its ends, and has springs of 1 eV/Å² and the improved tangent. FIRE moves it to 0.3 eV/Å or for 25 steps, and then, with its top image climbing and looser limits for the others, to 0.04 eV/Å or for 80 steps. A band that passes a resting place is split there. A top image that hasn't settled is then moved on its own, by BFGS. A hop is given up if its ends relax to other places, if over 0.12 eV/Å is left on its top image, or if an atom jumps over 2.2 Å between images. In a larger cell BFGS relaxes each form and saddle to 0.01 eV/Å or for 110 steps, with a saddle kept from moving along its band. Any band still running 120 minutes into the search is stopped, and so is any relaxation at 180 minutes.", "Fixed settings of DFT's correction of a hop: it takes up to 10 quasi-Newton steps, which start from the potential's force constants and move no atom over 0.2 Å. They end once the next is predicted to change the energy by under 0.02 eV, or 0.06 after the last that is allowed, and that change is added. A saddle whose first forces reach 0.15 eV/Å (rms) is also tested by a step off it, if any step is left.", "The values leave out spin–orbit coupling.", "The remaining notes are on the crystal's structure and ground state.", "The ground state's two gaps alone don't show whether spin–orbit coupling has inverted the bands.", "Without spin–orbit coupling, the gap in r²SCAN+rVV10 of a compound of Pb, Bi or Po can be far wider than the real one, as it is in PbTe and Bi₂Te₃.", "With spin–orbit coupling a gap in r²SCAN+rVV10 is usually too narrow, unless the bands are inverted, so it needn't be nearer the real one than the gap without."], "caution": "Some of these results are doubtful; see the notes after them.", "structure": {"cell": {"a": 7.521, "b": 4.338, "c": 10.715, "beta": 103.49}, "sites": [["Bi", "2m", 0.3964, 0, 0.1946], ["Sb", "2n", 0.1015, 0.5, 0.8087], ["Te", "1a", 0, 0, 0], ["Te", "1e", 0.5, 0.5, 0], ["Te", "2m", 0.207, 0, 0.6467], ["Te", "2n", 0.2762, 0.5, 0.3593]], "relaxed_in": "r²SCAN+rVV10", "starting_structure": "an ordered model of a disordered alloy, made by putting other elements into a structure from the Materials Project or the Crystallography Open Database and relaxing it with the learned potential PET-OMat"}, "values": {"barrier_eV": 1.47, "path_crosses_the_crystal": "along b", "hops_calculated_in_DFT": [{"between": "two Bi sites", "length_Å": 4.34, "direction": "along b", "saddle_above_the_lowest_form_eV": 1.47}], "neighbours_of_the_moving_ion": {"at_the_limiting_saddle": "4 Te at 2.85 to 3.07 Å and 1 Sb at 3.58 Å", "nearest_other_atom_there": "Sb at 4.22 Å", "nearest_Te_there_had_they_not_moved": "2.13 to 3.24 Å", "nearest_Te_when_it_is_on_its_lattice_site": "6 at 3.06 to 3.23 Å"}, "size_correction_in_the_barrier_eV": 0.05, "by_the_learned_potential_alone": {"barrier_eV": 1.34, "energies_along_the_limiting_hop_without_size_correction_eV": [0.0, 0.24, 1.01, 1.26, 1.29, 1.26, 1.0, 0.2, 0.0], "limiting_hop_bows_by_Å": 0.7}}, "ground_state": {"method": "r²SCAN+rVV10", "program": "dft", "energy_above_hull_meV_per_atom": 0, "magnetic_order": "none"}, "notes_on_the_results": {"notes": ["On the potential's vacancy and saddle, r²SCAN+rVV10 found forces of 0.08 eV/Å (rms). Relaxing them in r²SCAN+rVV10 moved atoms by up to 0.07 Å. That took 1 step for the vacancy and 1 step for the saddle.", "Of 2 candidate hops, the potential has a finished band for 1. Those with no finished band include one of 4.78 Å along [1 0 −2], whose roughly relaxed middle lies at 2.16 eV.", "No barrier is given for all three directions, since Bi's sites don't join up in all three directions by hops of up to 6.3 Å, the longest that the search follows.", "To the potential this lattice is squeezed, with a mean pressure of 0.8 GPa, which can shift its own values.", "In the supercell the potential has 1.29 eV for the saddle that limits its own easiest path, and on the same structures, with no atom moved, a second potential, PET-OMat, has 1.23 eV."]}, "run_times": {"this_property": ["The learned potential PET-MAD, relaxations and nudged elastic bands for a vacancy's hops, then single points of the smaller cell in PET-OMat (59 atoms, at least 1 path, minima and saddles relaxed again with 239 atoms): 1.8 min on 16 vCPUs (AMD EPYC).", "The learned potential PET-MAD, finite-difference Hessian to precondition DFT's steps, 2 runs (59 atoms): 45 s each on 4 vCPUs (AMD EPYC).", "r²SCAN+rVV10 single point, 4 runs (59 atoms, 4 k-points, charged cell): 22 to 28 s each on 16 vCPUs (AMD EPYC), summing to 99 s.", "Together these used 61 vCPU-minutes."]}}